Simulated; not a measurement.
{"formula": "Ca2La2CuTi3O12", "space_group": "P4/mmm", "property": "relaxed structure and formation energy", "method": {"name": "r²SCAN+U (U = 3 eV on Cu and 1.4 eV on Ti)", "program": "dft", "known_error": "On oxides, oxysalts and halides of mono- and divalent Cu in our tests, each left out of the fit of its elements' energies, it missed measured formation enthalpies by 0.02 eV per atom on average. Its competing phases and elements may have used any of our builds. Put on one zero, their energies agreed within 0.13 meV per atom in nine of ten, but about one magnetic run in fifty ended in another state."}, "notes": ["A learned potential took the relaxation's first steps, and DFT finished it. No distortion of lower symmetry was looked for, except any that an order of spins or orbitals brings, so the crystal may be unstable against one.", "The hull is built from a list of measured and predicted phases of these elements, in the same method. Most of those were relaxed by a learned potential and then loosely by DFT, which in a few left the potential's cell as it was.", "The energies of the metals with a U, and of O₂, F₂ and Cl₂, each have a shift that is fitted to measured formation enthalpies.", "A label such as Ti1 counts that element's sites, in the structure's order.", "The formation energy is relative to fcc Ca, double hcp La, Cu's fitted energy, Ti's fitted energy and O₂'s fitted energy.", "Its gap is called direct or indirect in the zone of the magnetic cell, which is twice as large as the crystal's primitive cell and folds its bands.", "In our tests on ten oxides and oxychlorides of divalent Cu, the gap in r²SCAN with a U missed measured ones by 0.4 eV on average, and was from 1.0 too narrow to 0.4 too wide.", "r²SCAN+U can choose the wrong magnetic order, or give one to a crystal that really has none."], "caution": "Some of these results are doubtful; see the notes after them.", "values": {"formation_energy_eV_per_atom": -3.234, "energy_above_hull_meV_per_atom": 62, "band_gap_eV": 1.22, "gap_is_direct": false, "least_direct_gap_eV": 2.18, "density_g_per_cm3": 5.08, "volume_Å3_per_atom": 12.37, "magnetic_order": "antiferromagnetic", "kind_of_order_is_decided_in_this_method": true, "net_moment_μB_per_formula_unit": 0.0, "dimensions_of_bonding": 3, "is_polar": false, "nearest_neighbours_Å": {"Ti–O": 1.76, "Cu–O": 1.91, "Ca–O": 2.45, "La–O": 2.54}, "neighbours": {"Ca": "8 O (4 at 2.45 and 4 at 2.85 Å)", "La": "12 O (4 at 2.54, 4 at 2.72 and 4 at 2.89 Å) [LaO₁₂ cuboctahedron]", "Cu": "6 O (4 at 1.91 and 2 at 2.43 Å) [CuO₆ octahedron, uneven bonds]", "Ti1": "6 O (4 at 1.91 and 2 at 1.94 Å) [TiO₆ octahedron]", "Ti2": "6 O (1 at 1.76, 4 at 1.96 and 1 at 2.32 Å) [TiO₆ octahedron, uneven bonds, angles 77 to 103°]", "O1": "2 Ti at 1.91 Å (180° apart) and 4 La at 2.89 Å", "O2": "2 Cu at 1.91 Å (180° apart) and 4 Ca at 2.45 Å", "O3": "1 Ti at 1.76 Å, 1 Cu at 2.43 Å (Ti–O–Cu 180°) and 4 Ca at 2.85 Å", "O4": "2 Ti at 1.94 and 2.32 Å (180° apart) and 4 La at 2.72 Å", "O5": "2 Ti at 1.96 Å (155° apart) and 2 La at 2.54 Å"}, "shortest_distances_of_other_pairs_Å": {"Ca–Ca": 3.06, "Ca–Cu": 3.11, "La–Ti": 3.42, "Ca–Ti": 3.79, "La–La": 3.83, "Cu–Cu": 3.83, "Ti–Ti": 3.83}, "lowest_mixture_of_other_formulas": [{"formula": "CaTiO3", "space_group": "Pnma", "share_of_atoms": 0.5, "formation_energy_eV_per_atom": -3.455, "structure_is_from": "the Materials Project"}, {"formula": "La2TiO5", "space_group": "Pnma", "share_of_atoms": 0.4, "formation_energy_eV_per_atom": -3.719, "structure_is_from": "the Materials Project"}, {"formula": "CuO", "space_group": "C2/c", "share_of_atoms": 0.1, "formation_energy_eV_per_atom": -0.813, "structure_is_from": "the Materials Project"}], "energy_above_that_mixture_meV_per_atom": 62}, "structure": {"cell": {"a": 3.827, "c": 16.891}, "sites": [["Ca", "2g", 0, 0, 0.0906], ["La", "2g", 0, 0, 0.3716], ["Cu", "1c", 0.5, 0.5, 0], ["Ti", "1d", 0.5, 0.5, 0.5], ["Ti", "2h", 0.5, 0.5, 0.2477], ["O", "2e", 0, 0.5, 0.5], ["O", "2f", 0, 0.5, 0], ["O", "2h", 0.5, 0.5, 0.1436], ["O", "2h", 0.5, 0.5, 0.3853], ["O", "4i", 0, 0.5, 0.2729]], "relaxed_in": "r²SCAN+U (U = 3 eV on Cu and 1.4 eV on Ti)", "before_relaxation": {"source": "a calculated one from the Open Quantum Materials Database", "space_group": "P4/mmm", "cell": {"a": 3.837, "c": 16.536}, "sites": [["Ca", "2g", 0, 0, 0.0922], ["La", "2g", 0, 0, 0.3704], ["Cu", "1c", 0.5, 0.5, 0], ["Ti", "1d", 0.5, 0.5, 0.5], ["Ti", "2h", 0.5, 0.5, 0.2459], ["O", "2e", 0, 0.5, 0.5], ["O", "2f", 0, 0.5, 0], ["O", "2h", 0.5, 0.5, 0.138], ["O", "2h", 0.5, 0.5, 0.3827], ["O", "4i", 0, 0.5, 0.27]]}}, "notes_on_the_results": {"notes": ["Through its 8 O, Ca shares faces with 5 Ca and 4 Cu, and corners with 8 Ca and 4 Ti. Through its 12 O, La shares faces with 5 La and 8 Ti, and corners with 8 La. Through its 6 O, Cu shares faces with 8 Ca, and corners with 4 Cu (Cu–O–Cu 180°) and 2 Ti. Through its 6 O, Ti1 shares faces with 8 La, and corners with 6 Ti (Ti–O–Ti 180°). Through its 6 O, Ti2 shares faces with 4 La, and corners with 4 Ca, 1 Cu and 5 Ti (Ti–O–Ti 155 to 180°).", "Another structure of this formula, one from the Materials Project in space group P4/mmm too but with its atoms arranged differently, lies 16 meV per atom above the crystal.", "Occupations of the d shells' natural orbitals, out of 1 for each spin, with U = 3 eV on Cu and 1.4 eV on Ti: Cu, majority 1.00 × 3, 0.98, 0.97 and minority 1.00 × 3, 0.98, 0.41; Ti1, 0.30, 0.29, 0.17 × 3 in both spins; Ti2, 0.30, 0.27, 0.20 × 2, 0.14 in both spins.", "The electrons with a U may settle in several states, and this is the lowest that a search found in this cell."]}, "run_times": {"relaxation_and_ground_state": ["The learned potential PET-MAD, first guess at the structure, which DFT may not use (20 atoms): 12 s on 4 vCPUs (AMD EPYC).", "r²SCAN+U single point, 12 runs: from 19 s (20 atoms, 72 k-points, light settings) to 52 s (20 atoms, 100 k-points, spin-polarised, light settings) on 4 vCPUs (Intel Xeon), summing to 6.8 min.", "r²SCAN+U single point, 10 runs (spin-polarised): from 10 s (40 atoms, 36 k-points, light settings) to 55 s (40 atoms, 100 k-points) on 16 vCPUs, summing to 3.5 min.", "r²SCAN+U search for the lowest filling of the orbitals, 2 runs (spin-polarised, light settings): 48 s (40 atoms, 9 k-points) and 4.8 min (20 atoms, 16 k-points) on 4 vCPUs (Intel Xeon).", "r²SCAN+U relaxation, 2 runs (spin-polarised): 25 s (20 atoms, 196 k-points, 7 steps) and 56 s (40 atoms, 100 k-points, 6 steps) on 16 vCPUs.", "r²SCAN+U single point with band energies, 2 runs (40 atoms, 100 k-points, spin-polarised): 40 s (bands at 25 k-points) and 52 s (bands at 12 k-points) on 16 vCPUs.", "Together these used 2.5 vCPU-hours."]}}